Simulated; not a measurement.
{"formula": "Ba3Mn2IrO9", "space_group": "R-3m", "property": "surface energy and band edges", "of": {"face": "(0 0 0 1)", "terminations": ["Mn, with BaO3 at 1.00 Å beneath it as cut", "3 O, with Ba at 0.15 Å beneath it as cut"]}, "method": {"name": "r²SCAN on a slab, with HSE06 for the band edges that are marked so", "program": "dft"}, "notes": ["The cut breaks 21.6 Ba–O (2.87 to 2.90 Å) and 10.8 Mn–O (1.93 Å) bonds per nm², for the two new faces together.", "The slab's two sides differ, so its energy and stress are their means, and any pair of numbers is in the order of the terminations.", "The slab is bare and stoichiometric. A learned potential (PET-OMat) chose its cut and starting positions, from which r²SCAN relaxed it, with its middle held.", "The values leave out spin–orbit coupling.", "The remaining notes are on the crystal's structure and ground state.", "The ground state's band edges weren't searched for again with spin–orbit coupling, so its gap with that may be too wide. The ground state's two gaps alone don't show whether spin–orbit coupling has inverted the bands.", "The magnetic orders were compared without spin–orbit coupling, which is strong on Ir, and can change which is lowest.", "r²SCAN can choose the wrong magnetic order, or give one to a crystal that really has none."], "caution": "Some of these results are doubtful; see the notes after them.", "structure": {"cell": {"a": 5.662, "c": 21.555}, "sites": [["Ba", "3a", 0, 0, 0], ["Ba", "6c", 0, 0, 0.2222], ["Mn", "6c", 0, 0, 0.3796], ["Ir", "3b", 0, 0, 0.5], ["O", "9e", 0.5, 0, 0], ["O", "18h", 0.1506, 0.8494, 0.5624]], "relaxed_in": "r²SCAN", "starting_structure": "a calculated one from the Materials Project", "slab": {"atoms": 60, "thickness_A": 28.7, "surface_cell": {"a": 5.66, "b": 5.66, "gamma": 120.0}}}, "values": {"mean_surface_energy_J_per_m2": null, "ionisation_energy_eV": null, "electron_affinity_eV": null}, "ground_state": {"method": "r²SCAN", "program": "dft", "energy_above_hull_meV_per_atom": 29, "magnetic_order": "antiferromagnetic"}, "notes_on_the_results": {"notes": ["The slab, or the cell that it's set against, may not have kept the crystal's state of spins and orbitals. So its figures are unreliable, and none is given as a value.", "In r²SCAN+U (U = 1.7 eV on Mn) the crystal has a gap of 0.25 eV. Here it's relaxed and cut without the U, which our slabs keep only for closed shells, or for magnets with a clear gap. The slab's d or f electrons may still have settled in other orbitals than the crystal's, which isn't checked directly.", "The remaining notes are on the crystal's structure and ground state.", "Without a U, the gap in r²SCAN of a compound with moments on an open d shell can be several times too narrow."], "on_the_method": {"known_error": "None applies, since it gives no value."}}, "run_times": {"this_property": ["The learned potential PET-OMat, first guess at the structure, which DFT may not use (30 atoms): 11 s on 4 vCPUs (AMD EPYC).", "The learned potential PET-OMat, screening and relaxations of candidate slabs, 4 runs: from 2.6 min (at most 96 atoms, 1 face) to 6.6 min (at most 200 atoms, 6 faces) on 16 vCPUs, summing to 18 min.", "r²SCAN single point, 24 runs (spin-polarised): from 17 s (30 atoms, 100 k-points) to 30 min (150 atoms, 40 k-points, cell with vacuum) on 16 vCPUs, summing to 3.5 h.", "r²SCAN single point, 4 runs (150 atoms, spin-polarised, cell with vacuum): from 7.7 min to 30 min (both of those: 30 k-points) on 32 vCPUs, summing to 75 min.", "r²SCAN single point (30 atoms, 16 k-points, spin-polarised, cell with vacuum): 61 s on 4 vCPUs (Intel Xeon).", "r²SCAN relaxation in a fixed cell, 12 runs (spin-polarised, cell with vacuum): from 50 s (30 atoms, 16 k-points, 7 steps) to 20 min (150 atoms, 21 k-points, 6 steps) on 16 vCPUs (Intel Xeon), summing to 1.7 h.", "r²SCAN relaxation in a fixed cell, 2 runs (150 atoms, 14 k-points, spin-polarised, cell with vacuum): 23 min (7 steps) and 27 min (11 steps) on 32 vCPUs (Intel Xeon).", "r²SCAN single point with band energies, 2 runs (spin-polarised): 13 s (30 atoms, 50 k-points, bands at 1 k-point) and 27 min (150 atoms, 10 k-points, bands at 18 k-points, cell with vacuum) on 16 vCPUs (Intel Xeon).", "r²SCAN single point with band energies (30 atoms, 25 k-points, bands at 1 k-point, spin-polarised): 42 s on 4 vCPUs (Intel Xeon).", "HSE06 single point with band energies (30 atoms, 25 k-points, bands at 2 k-points, spin-polarised): 2.2 min on 16 vCPUs (Intel Xeon).", "HSE06 single point, 3 runs (spin-polarised, cell with vacuum): from 5.8 min (30 atoms, 16 k-points) to 52 min (90 atoms, 8 k-points) on 16 vCPUs (Intel Xeon), summing to 97 min.", "HSE06 single point, 2 runs (90 atoms, 8 k-points, spin-polarised, cell with vacuum): 32 to 36 min each on 32 vCPUs (Intel Xeon).", "Together these used 226 vCPU-hours.", "These runs were for 5 cuts of its faces together."]}}